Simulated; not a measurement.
{"title": "SiCl₂(g) + Cl* → SiCl₃*, at a surface Ge atom on Cl-covered Ge(001)-2×1", "sort": "insertion in a surface bond", "process": "epitaxy on Ge from the vapour, or its doping, pretreatment or contamination", "equation": "SiCl₂(g) + Cl* → SiCl₃*", "surface": "Cl-covered Ge(001)-2×1: rows of dimers, eight to a cell. Each dangling bond bears Cl. The site is a surface Ge atom. In the equation, * marks a group on the surface.", "molecules": ["dichlorosilylene"], "series": [{"series": "insertion in a surface bond, as the crystal changes (reaction: SiCl₂(g) + Cl* → SiCl₃*; face: (001)-2×1; cover of the other sites: Cl)", "what_changes": "the crystal", "here": "Ge, at a surface Ge atom"}, {"series": "insertion in a surface bond, as the reaction changes (crystal: Ge; face: (001)-2×1; cover of the other sites: Cl; at a surface Ge atom)", "what_changes": "the reaction", "here": "SiCl₂(g) + Cl* → SiCl₃*"}, {"series": "insertion in a surface bond, as the face changes (reaction: SiCl₂(g) + Cl* → SiCl₃*; crystal: Ge; cover of the other sites: Cl; at a surface Ge atom)", "what_changes": "the face", "here": "(001)-2×1"}, {"series": "insertion in a surface bond, as the site's atoms change (reaction: SiCl₂(g) + Cl* → SiCl₃*; crystal: Ge; face: (001)-2×1; cover of the other sites: Cl)", "what_changes": "the site's atoms", "here": "at a surface Ge atom"}], "method": {"slab": "The slab has 7 atomic layers, and was built at the bulk's r²SCAN+rVV10 lattice constants. Its lowest two layers are held, as is the underside's ending of H. The top's reconstruction and cover were chosen, and weren't tested against others. For this record DFT relaxed all but the 64 held atoms of the slab's 160 (Ge₁₁₂H₃₂Cl₁₆), in a periodic cell of 16.00 by 16.00 Å at 90° (2.56 nm²) that is 27.5 Å high.", "dft": "Plane-wave PAW DFT in our DFT code, with a cutoff of 510 eV (around which the plane waves fade out), the single k-point (0.25, 0.25), Gaussian smearing of 0.02 eV and a dipole correction. Each gas is one molecule in a box, at the same cutoff. Structures were converged on r²SCAN+rVV10's own forces, to 0.03 eV/Å unless a doubt says otherwise, by our optimiser, in which a learned potential only chooses the next point. Each energy is then a single point with a search for lower electronic states, magnetic ones included. The values in HSE06-D3(BJ), rev-vdW-DF2, RPBE and ωB97M-V are such single points on r²SCAN+rVV10's structures, and not those methods' own minima or saddles. RPBE has no dispersion term, so can put a state that dispersion binds, as it does a large adsorbed molecule, far too high.", "search": "Paths were searched with the potential PET-MAD (PET-MAD-S 1.6, learned from r²SCAN without spin), with D3(BJ) added. From 1 choice of reacting atoms it relaxed 96 poses with the bonds half made, tried to climb from 2 of them to saddles, and drove the bonds from 10 other starts, and found 10 paths, repeats included. One of the lowest paths was then tried in DFT. Each saddle has a negative curvature in DFT, and was followed down on both sides. A lower path, or another reaction altogether, may exist. Any barrier between the gas and the path's start wasn't searched for in DFT.", "clusters": "A value “on a cluster” is the slab's in ωB97M-V, plus the named method's less ωB97M-V's on H9Cl3Ge4Si, which is cut from each structure around the reacting atoms, with H on its 9 cut bonds. A gas is its own cluster. Those runs are our DFT code's, all-electron and scalar-relativistic, with the functionals in x2c-TZVPPall with added diffuse functions, and with no counterpoise correction. CCSD(T) is on restricted Hartree–Fock orbitals, with a frozen core and frozen natural orbitals, in x2c-TZVPPall, and MP2 adds the step to x2c-QZVPPall with diffuse functions, without extrapolating. Whatever the cluster leaves out, such as most of a molecule's binding by dispersion, stays the hybrid's. As a test of the cut, the change from r²SCAN+rVV10 to ωB97M-V in the reaction energy differs by 0.12 eV between cluster and slab, or 5% of that value.", "zero_point_terms": "They are harmonic, from the vibrations of 8 atoms at and around the reacting bonds, with all the others held. Each is for r²SCAN+rVV10's own states, and needn't suit a method whose value is between others.", "warnings": "The optimiser's points go through the program's interface for dynamics, which can warn of a trajectory's energy whenever the search jumps to an unrelated structure. A real change of electronic state at a given structure shows against its single point, and is then listed as a doubt."}, "known_errors": ["This sort of step hasn't been checked against measurements. Where 17 of our saddles' energies from the gas were set against experiments, mostly for small molecules on silicon and metals, r²SCAN+rVV10 was off by 0.38 eV on average (70% of their mean size), and too low in 16. On the same structures the error was 0.30 eV (55%) in rev-vdW-DF2, 0.28 eV (51%) in RPBE.", "In 94 random steps of this kind, a second search with two to four times the tries found a path more than 0.1 eV lower, or one with no barrier, in 6, where barriers averaged 1.0 eV. Six slower ones hadn't ended, and neither search can find a mechanism that wasn't among its routes.", "On our structures, mostly of non-metals, VASP's single points repeated 133 of r²SCAN+rVV10's barriers to 0.008 eV on average (1% of their mean size), and 159 reaction energies to 0.012 eV (1%). A finer k-mesh moved such values by under 0.01 eV on average (under 1%), and by 0.17 eV at most.", "Energies are electronic ones, extrapolated to no smearing, with no zero-point, thermal or entropy terms and no spin–orbit coupling. They hold for this slab and coverage, and the slab's size wasn't varied for this case."], "reacting_bonds": {"site_and_mechanism": "the Si atom enters the Ge–Cl bond", "bonds_to_form": ["Si161–Ge11", "Si161–Cl159"], "bonds_to_break": ["Ge11–Cl159"]}, "outcome": "One saddle was found on the path.", "values": [{"quantity": "barrier", "definition": "The energy of the saddle less that of the path's start.", "eV": {"r²SCAN+rVV10": 0.09, "CCSD(T) on a cluster": 0.27, "HSE06-D3(BJ)": 0.09, "rev-vdW-DF2": 0.11, "RPBE": 0.48, "ωB97M-V": 0.24}, "agreement": "The slab's 4 methods with dispersion span 0.15 eV.", "zero_point_term_to_add_eV": {"r²SCAN+rVV10": 0.0}}, {"quantity": "saddle's energy from the gas", "definition": "The energy of the saddle less that of the reactants apart. It's negative where the saddle lies below the gas's level.", "eV": {"r²SCAN+rVV10": -0.2, "CCSD(T) on a cluster": -0.01, "HSE06-D3(BJ)": -0.29, "rev-vdW-DF2": -0.14, "RPBE": 0.66, "ωB97M-V": -0.07}, "agreement": "The slab's 4 methods with dispersion agree on the sign, and span 0.22 eV, or 110% of r²SCAN+rVV10's value. RPBE, without dispersion, has the opposite sign to r²SCAN+rVV10.", "zero_point_term_to_add_eV": {"r²SCAN+rVV10": 0.02}}, {"quantity": "reverse barrier", "definition": "The energy of the saddle less that of the path's end.", "eV": {"r²SCAN+rVV10": 2.04, "CCSD(T) on a cluster": 2.21, "HSE06-D3(BJ)": 2.0, "rev-vdW-DF2": 1.66, "RPBE": 1.5, "ωB97M-V": 2.03}, "agreement": "The slab's 4 methods with dispersion span 0.38 eV, or 19% of r²SCAN+rVV10's value.", "zero_point_term_to_add_eV": {"r²SCAN+rVV10": -0.05}}, {"quantity": "largest rise", "definition": "Each method's own largest rise from one state to a later one, between the reactants and the products, among the states that it calculated. In r²SCAN+rVV10 it's from the path's start to the saddle.", "eV": {"r²SCAN+rVV10": 0.09, "CCSD(T) on a cluster": 0.27, "HSE06-D3(BJ)": 0.09, "rev-vdW-DF2": 0.11, "RPBE": 0.66, "ωB97M-V": 0.24}, "agreement": "The slab's 4 methods with dispersion span 0.15 eV.", "zero_point_term_to_add_eV": {"r²SCAN+rVV10": 0.0}}, {"quantity": "adsorption energy", "definition": "The energy of the path's start less that of the reactants apart. It's negative where the gas binds, before it reacts. Only places near the reacting sites were searched.", "eV": {"r²SCAN+rVV10": -0.29, "CCSD(T) on a cluster": -0.28, "HSE06-D3(BJ)": -0.38, "rev-vdW-DF2": -0.25, "RPBE": 0.17, "ωB97M-V": -0.31}, "agreement": "The slab's 4 methods with dispersion agree on the sign, and span 0.13 eV, or 45% of r²SCAN+rVV10's value. RPBE, without dispersion, has the opposite sign to r²SCAN+rVV10.", "zero_point_term_to_add_eV": {"r²SCAN+rVV10": 0.01}}, {"quantity": "reaction energy", "definition": "The energy of the path's end less that of the reactants apart. It's negative where the step releases energy. The product is the minimum in which this path ends, and may not be the lowest.", "eV": {"r²SCAN+rVV10": -2.24, "CCSD(T) on a cluster": -2.23, "HSE06-D3(BJ)": -2.29, "rev-vdW-DF2": -1.81, "RPBE": -0.84, "ωB97M-V": -2.1}, "agreement": "The slab's 4 methods with dispersion agree on the sign, and span 0.48 eV, or 21% of r²SCAN+rVV10's value. RPBE, without dispersion, has the same sign as r²SCAN+rVV10.", "zero_point_term_to_add_eV": {"r²SCAN+rVV10": 0.07}}], "rate_constants": {"about": "log₁₀ of rates in s⁻¹ over one saddle at one site, by harmonic transition-state theory. Each takes its method's energies, and r²SCAN+rVV10's quantum vibrations of the atoms that the zero-point terms cover, with those under 50 cm⁻¹ raised to that. The spread is that of the methods with dispersion. It isn't the whole error, since tunnelling, other paths, anharmonic motion and the other atoms' entropy are left out. None is given where a barrier is too low for the theory, or from a molecule that the method binds by under 3kT. They haven't been checked against measurements, and aren't rates of growth or etching.", "tables": [{"of": "From the gas over the saddle. It's for a free site and an ideal gas at 1 Torr, and holds while adsorbed molecules mostly desorb again. None is given where they would mostly fill the site.", "rates": [{"celsius": 300, "log10_per_second": {"r²SCAN+rVV10": 2.2, "CCSD(T) on a cluster": 0.6, "HSE06-D3(BJ)": 3.0, "rev-vdW-DF2": 1.7, "RPBE": -5.3, "ωB97M-V": 1.0}, "spread_in_decades": 2.4}, {"celsius": 400, "log10_per_second": {"r²SCAN+rVV10": 2.1, "CCSD(T) on a cluster": 0.7, "HSE06-D3(BJ)": 2.8, "rev-vdW-DF2": 1.7, "RPBE": -4.3, "ωB97M-V": 1.1}, "spread_in_decades": 2.1}, {"celsius": 500, "log10_per_second": {"r²SCAN+rVV10": 2.0, "CCSD(T) on a cluster": 0.8, "HSE06-D3(BJ)": 2.6, "rev-vdW-DF2": 1.7, "RPBE": -3.6, "ωB97M-V": 1.1}, "spread_in_decades": 1.8}]}, {"of": "From the path's start over the saddle. The molecule can desorb instead, so this doesn't rank gases by how readily they react.", "rates": [{"celsius": 300, "log10_per_second": {"r²SCAN+rVV10": 11.0, "CCSD(T) on a cluster": 9.4, "HSE06-D3(BJ)": 10.9, "rev-vdW-DF2": 10.8, "RPBE": null, "ωB97M-V": 9.6}, "spread_in_decades": 1.6}, {"celsius": 400, "log10_per_second": {"r²SCAN+rVV10": 11.1, "CCSD(T) on a cluster": 9.7, "HSE06-D3(BJ)": 11.0, "rev-vdW-DF2": 10.9, "RPBE": null, "ωB97M-V": 9.9}, "spread_in_decades": 1.4}, {"celsius": 500, "log10_per_second": {"r²SCAN+rVV10": 11.2, "CCSD(T) on a cluster": 10.0, "HSE06-D3(BJ)": 11.1, "rev-vdW-DF2": 11.0, "RPBE": null, "ωB97M-V": 10.1}, "spread_in_decades": 1.2}]}, {"of": "Backwards from the path's end over the saddle.", "rates": [{"celsius": 300, "log10_per_second": {"r²SCAN+rVV10": -4.0, "CCSD(T) on a cluster": -5.5, "HSE06-D3(BJ)": -3.7, "rev-vdW-DF2": -0.7, "RPBE": 0.8, "ωB97M-V": -3.9}, "spread_in_decades": 4.8}, {"celsius": 400, "log10_per_second": {"r²SCAN+rVV10": -1.4, "CCSD(T) on a cluster": -2.7, "HSE06-D3(BJ)": -1.1, "rev-vdW-DF2": 1.5, "RPBE": 2.7, "ωB97M-V": -1.3}, "spread_in_decades": 4.2}, {"celsius": 500, "log10_per_second": {"r²SCAN+rVV10": 0.6, "CCSD(T) on a cluster": -0.5, "HSE06-D3(BJ)": 0.9, "rev-vdW-DF2": 3.1, "RPBE": 4.1, "ωB97M-V": 0.7}, "spread_in_decades": 3.6}]}]}, "states": {"about": "All of these are r²SCAN+rVV10's, unless a key names another method. An atom's number is its place in the cell, and a bonded neighbour is any atom within about 1.3 times the sum of the covalent radii, which at a saddle can be a mere contact. Energies count from the surface before the step, with any arriving gas far away. An imaginary wavenumber is from DFT's curvature along a direction that the optimiser's model gave, so its size is a lower limit. Bader's charges are left out where their basins were doubtful, and on a slab with covalent bonds between like atoms, where their signs can mislead. Löwdin's are on another scale, and are too positive by the electrons that their orbitals miss, as their mean shows. A slab's gap and edges are those of the whole thin slab at its k-points, surface states and underside included, so they aren't the material's own. Those points omit Γ, so they can overstate even the slab's gap, and serve only to compare states. Where a molecule has no bound empty level, its LUMO is a state of its box. The dipole is the whole cell's, and is positive where its positive end is on top.", "in_order": [{"state": "the surface before the step", "is": "a minimum", "lengths_Å": {"Ge11–Cl159": 2.15}, "bonded_neighbours_Å": {"Ge11": "Cl159 2.15, Ge23 2.45, Ge27 2.45, Ge12 2.52", "Cl159": "Ge11 2.15"}, "loewdin_charges_e": {"Ge11": 0.32, "Cl159": -0.19, "mean of all atoms": 0.03}, "gap_eV": {"r²SCAN+rVV10": 1.75, "HSE06-D3(BJ)": 2.15}, "band_edges_from_the_vacuum_eV": {"r²SCAN+rVV10": {"highest_filled": -6.6, "lowest_empty": -4.85}, "HSE06-D3(BJ)": {"highest_filled": -6.86, "lowest_empty": -4.71}}, "dipole_e_Å": -2.05}, {"state": "the arriving gas", "is": "a molecule of SiCl₂", "bonded_neighbours_Å": {"Si161": "Cl162 2.08, Cl163 2.08"}, "loewdin_charges_e": {"Si161": 0.6, "mean of all atoms": 0.06}, "homo_lumo_gap_eV": {"r²SCAN+rVV10": 3.3, "HSE06-D3(BJ)": 4.12}}, {"state": "the path's start", "is": "a minimum", "energy_eV": -0.29, "lengths_Å": {"Si161–Ge11": 4.54, "Si161–Cl159": 3.09, "Ge11–Cl159": 2.17}, "bonded_neighbours_Å": {"Ge11": "Cl159 2.17, Ge27 2.45, Ge23 2.45, Ge12 2.52", "Cl159": "Ge11 2.17", "Si161": "Cl162 2.09, Cl163 2.09"}, "loewdin_charges_e": {"Ge11": 0.3, "Cl159": -0.16, "Si161": 0.54, "mean of all atoms": 0.03}, "gap_eV": {"r²SCAN+rVV10": 1.58, "HSE06-D3(BJ)": 2.13}, "dipole_e_Å": -2.3}, {"state": "the saddle", "is": "a saddle", "energy_eV": -0.2, "lengths_Å": {"Si161–Ge11": 3.01, "Si161–Cl159": 2.63, "Ge11–Cl159": 2.26}, "angles_deg": {"Cl159–Ge11–Si161": 58, "Ge11–Cl159–Si161": 76}, "imaginary_wavenumber_per_cm": 57, "bonded_neighbours_Å": {"Ge11": "Cl159 2.26, Ge23 2.45, Ge27 2.47, Ge12 2.58", "Cl159": "Ge11 2.26, Si161 2.63", "Si161": "Cl163 2.07, Cl162 2.08, Cl159 2.63"}, "loewdin_charges_e": {"Ge11": 0.26, "Cl159": -0.15, "Si161": 0.56, "mean of all atoms": 0.03}, "gap_eV": {"r²SCAN+rVV10": 1.58, "HSE06-D3(BJ)": 2.01}, "dipole_e_Å": -2.12}, {"state": "the path's end", "is": "a minimum", "energy_eV": -2.24, "lengths_Å": {"Si161–Ge11": 2.39, "Si161–Cl159": 2.04, "Ge11–Cl159": 3.5}, "bonded_neighbours_Å": {"Ge11": "Si161 2.39, Ge27 2.46, Ge23 2.46, Ge12 2.52", "Cl159": "Si161 2.04", "Si161": "Cl163 2.02, Cl162 2.02, Cl159 2.04, Ge11 2.39"}, "loewdin_charges_e": {"Ge11": -0.06, "Cl159": -0.19, "Si161": 0.96, "mean of all atoms": 0.03}, "gap_eV": {"r²SCAN+rVV10": 1.74, "HSE06-D3(BJ)": 2.14}, "dipole_e_Å": -1.89}]}, "structures": {"about": "Positions in Å of the reacting groups and the atoms that hold them, with the vacuum along +z. The slab is periodic in its plane, so two bonded atoms may be printed a cell apart. The minima and saddles are r²SCAN+rVV10's.", "the path's start": "Ge11 8.75 8.00 15.31; Ge12 11.27 8.01 15.33; Ge23 8.09 5.99 14.08; Ge27 8.09 10.01 14.07; Cl159 7.93 8.06 17.32; Si161 9.42 6.51 19.54; Cl162 9.87 8.31 20.50; Cl163 7.53 6.10 20.34", "the saddle": "Ge11 8.73 7.97 15.37; Ge12 11.31 8.02 15.33; Ge23 8.10 5.99 14.08; Ge27 8.12 9.97 14.07; Cl159 7.15 8.21 16.97; Si161 9.23 7.25 18.26; Cl162 9.72 9.13 19.00; Cl163 8.20 6.39 19.83", "the path's end": "Ge11 8.75 8.00 15.44; Ge12 11.27 7.99 15.33; Ge23 8.09 6.02 14.14; Ge27 8.12 9.98 14.13; Cl159 6.26 9.70 17.21; Si161 7.77 8.37 17.58; Cl162 9.12 9.20 18.83; Cl163 6.96 6.72 18.43"}, "run_times": ["relaxations with the learned potential PET-MAD and D3(BJ) (160 atoms): 22 s on 8 vCPUs (AMD EPYC).", "search for the step's paths with the learned potential PET-MAD and D3(BJ) (163 atoms): 2,375 s on 16 vCPUs (AMD EPYC).", "r²SCAN+rVV10 relaxation in our DFT code, with the learned potential PET-MAD choosing the steps, 2 runs (160 to 163 atoms): 173 to 201 s each on 16 vCPUs (AMD EPYC).", "r²SCAN+rVV10 single point in our DFT code, with a search for lower electronic states, 5 runs (160 to 163 atoms): 385 to 855 s each on 16 vCPUs (AMD EPYC, Intel Xeon).", "r²SCAN+rVV10 relaxation of a molecule in our DFT code, with the learned potential PET-MAD choosing the steps (3 atoms): 15 s on 8 vCPUs (AMD EPYC).", "r²SCAN+rVV10 single point of a molecule in our DFT code, with a search for lower electronic states (3 atoms): 24 s on 8 vCPUs (AMD EPYC).", "r²SCAN+rVV10 search for saddles and their ends in our DFT code, with the learned potential PET-MAD choosing the steps (163 atoms): 2,061 s on 16 vCPUs (Intel Xeon).", "rev-vdW-DF2 single point of a molecule in our DFT code, with a search for lower electronic states (3 atoms): 11 s on 8 vCPUs (AMD EPYC).", "RPBE single point of a molecule in our DFT code, with a search for lower electronic states (3 atoms): 6 s on 8 vCPUs (AMD EPYC).", "HSE06-D3(BJ) single point of a molecule in our DFT code, with a search for lower electronic states (3 atoms): 16 s on 8 vCPUs (AMD EPYC).", "ωB97M-V single point of a molecule in our DFT code, with a search for lower electronic states (3 atoms): 31 s on 8 vCPUs (AMD EPYC).", "rev-vdW-DF2 single point in our DFT code, with a search for lower electronic states (160 atoms): 282 s on 16 vCPUs (AMD EPYC).", "RPBE single point in our DFT code, with a search for lower electronic states (160 atoms): 252 s on 16 vCPUs (AMD EPYC).", "HSE06-D3(BJ) single point in our DFT code, with a search for lower electronic states (160 atoms): 41 s on one H200.", "ωB97M-V single point in our DFT code, with a search for lower electronic states (160 atoms): 140 s on one H200.", "rev-vdW-DF2 single points on 3 structures in our DFT code, with a search for lower electronic states (163 atoms): 876 s on 16 vCPUs (AMD EPYC).", "RPBE single points on 3 structures in our DFT code, with a search for lower electronic states (163 atoms): 848 s on 16 vCPUs (AMD EPYC).", "HSE06-D3(BJ) single points on 3 structures in our DFT code, with a search for lower electronic states (163 atoms): 125 s on one H200.", "ωB97M-V single points on 3 structures in our DFT code, with a search for lower electronic states (163 atoms): 399 s on one H200.", "r²SCAN+rVV10 force constants by finite differences in our DFT code, 4 runs (160 to 163 atoms): 1,117 to 2,147 s each on 16 vCPUs (AMD EPYC, Intel Xeon).", "r²SCAN+rVV10 force constants by finite differences in our DFT code (3 atoms): 42 s on 8 vCPUs (AMD EPYC).", "single points of a molecule or a capped cluster in HSE06-D3(BJ), ωB97M-V, r²SCAN+rVV10, in a triple-zeta basis, in our DFT code, 5 runs (3 to 17 atoms): 6 to 38 s each on 8 vCPUs (AMD EPYC).", "CCSD(T) of a molecule or a capped cluster in a triple-zeta basis, with MP2 in a quadruple-zeta one, in our DFT code (14 atoms): 65 s on 16 vCPUs (AMD EPYC).", "CCSD(T) of a molecule or a capped cluster in a triple-zeta basis, with MP2 in a quadruple-zeta one, in our DFT code (3 atoms): 19 s on 8 vCPUs (Intel Xeon).", "CCSD(T) of a molecule or a capped cluster in a triple-zeta basis, with MP2 in a quadruple-zeta one, in our DFT code, 3 runs (17 atoms): 86 to 110 s each on 32 vCPUs (AMD EPYC, Intel Xeon)."]}